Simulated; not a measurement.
{"formula": "TlCu2NbS4", "space_group": "Ama2", "property": "effective masses", "method": {"name": "r²SCAN without spin–orbit coupling or phonons, as the bare bands' conductivity masses, averaged over each edge's carriers at 300 K", "program": "The DFT code and BoltzTraP2 26.3.1", "known_error": "Without spin–orbit coupling, masses in compounds of Tl, Pb, Bi, Po or At can be far off, and in our tests on two lead chalcogenides were about four times the measured ones or more."}, "notes": ["A carrier's mass is the harmonic mean over directions.", "The distance to the next band is the least at one k-point, among the states within 0.1 eV of the edge.", "Spin–orbit coupling on its heavy atoms can change the masses markedly.", "Coordinates of k are in the reciprocal axes of the conventional cell.", "The remaining notes are on the crystal's structure and ground state.", "r²SCAN puts Cu's and Ag's filled d levels too high, so such a compound's gap is typically 0.6 to 1.1 eV too narrow, and can close.", "With spin–orbit coupling a gap in r²SCAN is usually too narrow, so it needn't be nearer the real one than the gap without."], "values": {"electron_mass_mₑ": 1.4, "electron_masses_by_direction_mₑ": {"along a": 0.99, "along b": 1.4, "along c": 2.3}, "electron_density_of_states_mass_mₑ": 3.1, "effective_density_of_conduction_states_at_300_K_per_cm3": 1.4e+20, "conduction_bottom_at": "zone-boundary point k = (0, 0.5, 0.5)", "distance_to_the_next_conduction_band_eV": 0.0, "hole_mass_mₑ": 1.7, "hole_masses_by_direction_mₑ": {"along a": 0.68, "along b": 6.0, "along c": 6.2}, "hole_density_of_states_mass_mₑ": 2.5, "effective_density_of_valence_states_at_300_K_per_cm3": 9.7e+19, "valence_top_at": "zone-boundary point k = (0, 1, 0)", "distance_to_the_next_valence_band_eV": 0.02}, "structure": {"cell": {"a": 7.394, "b": 18.354, "c": 5.517}, "sites": [["Tl", "4b", 0.25, 0.1814, 0], ["Cu", "4a", 0, 0, 0.2321], ["Cu", "4b", 0.25, 0.3948, 0.2132], ["Nb", "4b", 0.25, 0.388, 0.713], ["S", "4b", 0.25, 0.2908, 0.4541], ["S", "4b", 0.25, 0.4933, 0.477], ["S", "8c", 0.0009, 0.1055, 0.4594]], "relaxed_in": "r²SCAN", "starting_structure": "a guess, made by putting other elements into another crystal's structure, and relaxing or resizing it with learned potentials"}, "ground_state": {"method": "r²SCAN", "program": "dft", "energy_above_hull_meV_per_atom": 0, "magnetic_order": "none"}, "run_times": {"this_property": ["r²SCAN single point with band energies, 6 runs (16 atoms, 24 k-points): from 11 s (bands at 37 k-points) to 32 s (bands at 250 k-points) on 16 vCPUs, summing to 2.2 min.", "BoltzTraP2, band interpolation and Boltzmann transport (16 atoms, 9 bands, 527 irreducible k-points): 16 s on 4 vCPUs (AMD EPYC).", "Together these used 37 vCPU-minutes."]}}